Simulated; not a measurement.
{"film": "amorphous AlN", "guest": "Bi", "method": "Plane-wave PAW DFT in our DFT code, at Γ, in fixed periodic cells with one added atom of the guest. Many starts were proposed by a learned potential, and r²SCAN found every structure here, with a cutoff of 330 eV, coarse grids and a held total spin. Energies are single points at those structures, with a free spin and the program's search for lower electronic states, in r²SCAN, r²SCAN+rVV10 and PBEsol at 570 eV, and in HSE06 and DD-PBE0 at 510 eV. (The cutoffs are smooth, and the program's warnings quote their upper ends, 10% higher.) Another method may prefer another site, spin or path than r²SCAN's. DD-PBE0 is PBE0 with 1/ε∞ of exact exchange, here 0.23. A full shell with a wide gap was tested for a magnetic state only in r²SCAN. There is no spin–orbit coupling, and no thermal or zero-point term. A cell's highest filled and lowest empty Kohn–Sham levels are given where they lie at the guest, shifted for its images, which can put them outside the gap.", "cells": "The film is modelled by 6 periodic cells, with no surface, which were chosen from 12 for a low energy and a wide gap. First the learned potential PET-MAD-S 1.6 quenched them from the melt at a median rate of about 100 K/ps, with springs to keep hot anions from pairing. r²SCAN, in an earlier build of our DFT code, then aged each by keeping whichever of over 100 local disturbances lowered it, and r²SCAN+rVV10 relaxed it to zero stress. This record uses 3 of them.", "check_against_measurements": "We found no measured energy of solution or charge level to check these against. Ten ions' bonds in silica, two silicate glasses and As₂Se₃ were a mean of 3.7% from those in X-ray absorption, and mostly too long, which missed our mark of 3%. The measured ions have compensating charges nearby, which these lack, and six are in a glass of another composition.", "known_errors": "Cells scatter by a median 0.14 eV, and in 10 trials another seed's first search moved the stablest energy by a mean of 0.15 eV (each about 6% of a typical one), and at worst by 0.65 eV. In cells four times as large, 9 energies at charge +1 moved by a mean of 0.02 eV (about 1%), 16 at +2 by 0.10 eV (2%), and 10 at higher charges by 0.25 eV (5%), and at worst by 0.53 eV. About a tenth of charged sites have a potential that is centred away from the guest, and can be further off. VASP's r²SCAN, at the same structures, differed from 21 energies of solution by a mean of 0.04 eV (1.5%). A search twice as hard found a site over 0.1 eV lower for 16 of 81 charges, and ended that much higher for 3. Real films have rarer and deeper sites, and other defects, than a few small cells do, and their density may differ.", "film_alone": {"atoms_in_a_cell": {"Al": 54, "N": 54}, "density_g_per_cm3": 3.11, "r²SCAN_permittivity_at_Γ_as_a_median_of_three_cells": {"static": 9.71, "optical": 4.26}, "gap_at_Γ_eV": {"r²SCAN": 2.81, "r²SCAN+rVV10": 2.77, "PBEsol": 2.27, "HSE06": 3.54, "DD-PBE0": 4.12}}, "definitions": "An energy of solution is that of moving one atom from its own crystal (rhombohedral Bi, relaxed in each semilocal method on a dense mesh), or from the vacuum, to the lowest site found in a cell. Any electrons go to or from the middle of that method's gap. A real contact sets another Fermi level, and each eV higher adds the charge × 1 eV, so a negative energy needn't mean that the metal dissolves. A charge is the whole cell's, and needn't be the guest's oxidation state. Its images are corrected by Kumagai and Oba's scheme. Charges from −1 to +4 were tried. A learned potential relaxed over 100 starts in a cell, in its voids and its bonds, and at each charge r²SCAN relaxed the lowest few and some others. The guest replaces no atom, so a slow reaction with the film could end lower. A charge has values only if r²SCAN leaves no loose electron, hole or spin in the film in at least half of the cells, though the film's own bonds may take up or give a pair of electrons. A level under 0 or over the gap lies in a band. Two of the film's atoms count as bonded up to 0.33 Å over their covalent radii's sum, unless both are Si, Ge, B or P and they share two or more N, O or C neighbours. A bond is listed as broken or made only if their distance also changes by over 0.5 Å, and a metal's contacts with metals, Si or Ge aren't listed.", "stablest_charge_at_mid-gap": {"r²SCAN": "+1", "r²SCAN+rVV10": "+1", "PBEsol": "+1", "HSE06": "+1", "DD-PBE0": "+1"}, "its_mean_energy_of_solution_eV": {"from_its_crystal": {"r²SCAN": 3.25, "r²SCAN+rVV10": 2.97, "PBEsol": 2.56}, "from_the_free_atom": {"r²SCAN": 0.97, "r²SCAN+rVV10": 0.43, "PBEsol": -0.34, "HSE06": 0.6, "DD-PBE0": 0.6}}, "references'_moments_μB": {"the_free_atom": 3.0}, "mean_charge_levels_over_the_valence_edge_eV": {"r²SCAN": {"+3/+2": 0.01, "+2/+1": 0.45, "+1/−1": 2.04}, "r²SCAN+rVV10": {"+3/+2": 0.02, "+2/+1": 0.44, "+1/0": 2.03, "0/−1": 2.03}, "PBEsol": {"+3/+2": 0.02, "+2/+1": 0.26, "+1/−1": 1.82}, "HSE06": {"+3/+2": 0.57, "+2/+1": 0.95, "+1/−1": 2.62}, "DD-PBE0": {"+3/+2": 0.87, "+2/+1": 1.25, "+1/−1": 2.91}}, "methods_agree_on": {"the_stablest_charge": true, "the_sign_from_its_crystal": true, "the_sign_from_the_free_atom": false}, "by_charge": {"−1": {"mean_from_its_crystal_eV": {"r²SCAN": 4.52, "r²SCAN+rVV10": 4.26, "PBEsol": 3.94}, "mean_from_the_free_atom_eV": {"r²SCAN": 2.24, "r²SCAN+rVV10": 1.72, "PBEsol": 1.03, "HSE06": 2.3, "DD-PBE0": 2.29}, "r²SCAN_lowest_sites": {"cell 1": {"from_its_crystal_eV": 4.74, "charge_correction_in_that_eV": 0.22, "film's_bonds_changed": {"broken": {"Al–N": 4}, "made": {"Al–N": 4}}, "neighbours_Å": "N 2.21, Al 2.58, Al 2.72, Al 2.98", "guest's_Bader_charge_e": -0.8, "cell's_moment_μB": 0, "atoms_within_3.6_Å_of_the_guest_xyz": "N 1.91 -0.92 0.65; Al 0.05 2.45 -0.81; Al 0.55 -0.78 -2.55; Al 1.53 -0.42 2.34; Al -2.60 -1.45 0.23; N -2.38 -0.59 1.79; N -1.76 2.43 -1.20; Al 2.14 -2.41 -0.45; N -2.88 -0.54 -1.43; N 0.25 -1.77 2.75; Al -2.22 0.97 -2.25; N -1.48 -2.98 0.12; N 1.06 -2.54 -2.00; Al -0.05 -3.13 1.45; N -0.83 0.29 -3.38; Al 3.50 -0.18 0.21; Al 2.28 2.53 0.96; N 0.61 3.46 0.59"}, "cell 2": {"from_its_crystal_eV": 4.75, "charge_correction_in_that_eV": 0.27, "film's_bonds_changed": {"broken": {"Al–N": 7}, "made": {"Al–N": 6}}, "neighbours_Å": "N 2.39, Al 2.65, Al 2.71, Al 2.73, Al 2.82, Al 3.06", "guest's_Bader_charge_e": -0.8, "cell's_moment_μB": 0, "atoms_within_3.6_Å_of_the_guest_xyz": "N -0.14 0.42 -2.35; Al -0.39 -2.61 -0.21; Al 0.75 2.04 -1.61; Al -1.05 2.32 0.98; Al 2.12 0.70 1.72; N 0.13 1.65 2.32; Al -1.94 1.15 -1.76; N -2.47 0.57 1.41; Al -2.94 -0.82 0.25; N 1.21 -2.64 1.06; Al 0.49 -1.33 -2.78; Al -1.28 0.52 2.90; N -2.02 -2.42 0.71; N -0.29 3.17 -0.65; N 2.01 -1.68 -1.93; N 3.23 -0.40 0.52; Al 3.06 -0.30 -1.34; N 2.56 1.59 -1.57; N -0.83 -2.54 -2.17; N -3.05 -0.33 -1.62; N -0.71 -1.25 3.25; Al 1.04 -1.86 2.85"}, "cell 3": {"from_its_crystal_eV": 4.07, "charge_correction_in_that_eV": 0.15, "film's_bonds_changed": {"broken": {"Al–N": 1}, "made": {"Al–N": 1}}, "neighbours_Å": "N 2.37, Al 2.71, N 2.72, Al 2.83, Al 2.85, Al 2.86, Al 2.91, Al 3.26", "guest's_Bader_charge_e": -0.85, "cell's_moment_μB": 0, "highest_filled_level": {"over_the_film's_valence_edge_eV": 1.15, "share_on_the_guest": 0.33}, "atoms_within_3.6_Å_of_the_guest_xyz": "N -2.23 -0.79 -0.19; Al -0.48 -0.34 -2.64; N 2.59 0.59 -0.61; Al 2.29 -1.26 -1.09; Al -0.56 2.73 0.59; Al 1.42 1.67 -1.83; Al -1.78 -1.96 1.15; Al 0.49 -1.75 2.28; N -1.18 -0.94 2.55; N 2.08 -0.62 2.36; N -2.15 2.33 -0.50; Al 1.09 1.35 2.76; N 0.94 3.08 -0.64; Al -3.18 0.83 -0.03; N 0.90 -1.57 -2.75; Al 3.08 0.52 1.15; N -0.07 1.42 -3.03; N -0.19 -3.15 1.28; N -0.49 2.33 2.49; Al -1.74 0.79 2.87"}}}, "0": {"mean_from_its_crystal_eV": {"r²SCAN": 3.89, "r²SCAN+rVV10": 3.62, "PBEsol": 3.31}, "mean_from_the_free_atom_eV": {"r²SCAN": 1.61, "r²SCAN+rVV10": 1.07, "PBEsol": 0.41, "HSE06": 1.53, "DD-PBE0": 1.53}, "r²SCAN_lowest_sites": {"cell 1": {"from_its_crystal_eV": 3.8, "film's_bonds_changed": {"broken": {"Al–N": 4}, "made": {"Al–N": 4}}, "neighbours_Å": "N 2.19, N 2.57, Al 2.60, Al 2.79, Al 3.27", "guest's_Bader_charge_e": -0.32, "cell's_moment_μB": 1.0, "guest's_Hirshfeld_moment_μB": 0.3, "highest_filled_level": {"over_the_film's_valence_edge_eV": 1.9, "share_on_the_guest": 0.29}, "lowest_empty_level": {"over_the_film's_valence_edge_eV": 2.85, "share_on_the_guest": 0.27}, "atoms_within_3.6_Å_of_the_guest_xyz": "N 1.85 -0.91 0.74; N -1.94 -0.33 1.65; Al 0.00 2.51 -0.69; Al 0.52 -0.87 -2.59; Al 1.54 -0.43 2.45; Al -2.59 -1.40 0.33; N -1.79 2.45 -1.11; N -2.91 -0.53 -1.33; Al 2.15 -2.42 -0.34; Al -2.25 0.99 -2.16; N -1.48 -2.94 0.23; N 1.07 -2.56 -1.89; N 0.26 -1.77 2.87; N -0.86 0.29 -3.29; Al 3.44 -0.15 0.31; Al -0.04 -3.13 1.56; Al 2.26 2.55 1.07; N 0.60 3.48 0.71"}, "cell 2": {"from_its_crystal_eV": 3.8, "film's_bonds_changed": {"broken": {"Al–N": 9}, "made": {"Al–N": 7}}, "neighbours_Å": "N 2.18, N 2.33, Al 2.62, Al 3.03", "guest's_Bader_charge_e": 0.39, "cell's_moment_μB": 1.0, "atoms_within_3.6_Å_of_the_guest_xyz": "N 1.06 -1.42 1.27; N 1.36 -0.57 -1.80; Al -1.40 -2.12 -0.63; N -0.81 1.40 -2.29; Al -0.16 -0.34 -2.84; N 2.74 0.69 0.54; Al 1.64 1.82 1.79; Al 2.60 0.78 -1.35; N -2.65 -1.44 0.62; Al 0.72 -0.79 2.98; Al 2.87 -1.08 1.01; N -1.51 -1.62 -2.48; Al 0.19 2.90 -1.64; N -1.11 -0.25 3.16; N -2.72 1.66 1.14; Al -3.46 0.18 0.13; N -0.21 2.65 2.23; Al 2.11 -2.32 -1.63; Al -1.62 1.50 2.77"}, "cell 3": {"from_its_crystal_eV": 4.09, "film's_bonds_changed": {"broken": {"Al–N": 1}, "made": {"Al–N": 1}}, "neighbours_Å": "N 2.35, N 2.66, Al 2.84, Al 2.86, Al 2.89, Al 2.92, Al 2.94, Al 3.24", "guest's_Bader_charge_e": -0.25, "cell's_moment_μB": 1.0, "guest's_Hirshfeld_moment_μB": 0.39, "highest_filled_level": {"over_the_film's_valence_edge_eV": 0.64, "share_on_the_guest": 0.32}, "lowest_empty_level": {"over_the_film's_valence_edge_eV": 1.63, "share_on_the_guest": 0.36}, "atoms_within_3.6_Å_of_the_guest_xyz": "N -2.19 -0.79 -0.33; N 2.51 0.56 -0.69; N -1.12 -0.91 2.40; Al 2.26 -1.28 -1.16; Al -0.59 2.75 0.53; Al -1.80 -1.97 1.04; Al -0.57 -0.42 -2.80; Al 1.43 1.68 -1.92; Al 0.50 -1.83 2.24; N 2.02 -0.63 2.27; N -2.17 2.31 -0.57; Al 1.09 1.36 2.73; Al 3.04 0.52 1.07; N 0.91 3.06 -0.71; Al -3.20 0.82 -0.12; N -0.11 1.34 -3.02; N 0.85 -1.59 -2.78; Al -1.75 0.80 2.79; N -0.22 -3.17 1.19; N -0.50 2.32 2.42"}}}, "+1": {"mean_from_its_crystal_eV": {"r²SCAN": 3.25, "r²SCAN+rVV10": 2.97, "PBEsol": 2.56}, "mean_from_the_free_atom_eV": {"r²SCAN": 0.97, "r²SCAN+rVV10": 0.43, "PBEsol": -0.34, "HSE06": 0.6, "DD-PBE0": 0.6}, "r²SCAN_lowest_sites": {"cell 1": {"from_its_crystal_eV": 3.0, "charge_correction_in_that_eV": 0.11, "film's_bonds_changed": {"broken": {"Al–N": 4}, "made": {"Al–N": 5}}, "neighbours_Å": "N 2.17, N 2.28, Al 2.63, Al 2.90, Al 3.21", "guest's_Bader_charge_e": 0.23, "cell's_moment_μB": 0, "highest_filled_level": {"over_the_film's_valence_edge_eV": 0.47, "share_on_the_guest": 0.38}, "lowest_empty_level": {"over_the_film's_valence_edge_eV": 2.72, "share_on_the_guest": 0.29}, "atoms_within_3.6_Å_of_the_guest_xyz": "N 1.82 -0.89 0.77; N -1.63 -0.27 1.57; Al 0.03 2.55 -0.62; Al 0.56 -0.99 -2.67; Al -2.51 -1.42 0.36; Al 1.65 -0.47 2.53; N -2.84 -0.55 -1.29; N -1.74 2.45 -1.08; Al -2.20 0.98 -2.13; N -1.38 -2.93 0.30; Al 2.20 -2.43 -0.28; N -0.79 0.27 -3.23; N 1.14 -2.59 -1.84; N 0.37 -1.80 2.93; Al 3.47 -0.15 0.38; Al 0.06 -3.16 1.63; N 1.06 2.63 -2.15"}, "cell 2": {"from_its_crystal_eV": 2.88, "charge_correction_in_that_eV": 0.1, "film's_bonds_changed": {"broken": {"Al–N": 8}, "made": {"Al–N": 7}}, "neighbours_Å": "N 2.19, N 2.33, Al 2.60, N 2.79, Al 2.99", "guest's_Bader_charge_e": 0.4, "cell's_moment_μB": 0, "highest_filled_level": {"over_the_film's_valence_edge_eV": 0.44, "share_on_the_guest": 0.27}, "atoms_within_3.6_Å_of_the_guest_xyz": "N 1.03 -1.47 1.25; N 1.34 -0.61 -1.80; Al -1.43 -2.07 -0.65; N -0.82 1.37 -2.29; N 2.73 0.65 0.52; Al -0.16 -0.37 -2.84; Al 1.62 1.78 1.79; Al 2.59 0.74 -1.36; N -2.67 -1.51 0.62; Al 0.71 -0.84 2.97; Al 2.86 -1.13 1.00; Al 0.16 2.89 -1.65; N -1.52 -1.66 -2.49; N -1.13 -0.29 3.15; N -2.73 1.62 1.13; N -0.22 2.61 2.22; Al -3.48 0.13 0.13; Al -1.64 1.46 2.77; Al 2.11 -2.37 -1.64; N 1.98 2.57 -1.54"}, "cell 3": {"from_its_crystal_eV": 3.86, "charge_correction_in_that_eV": 0.19, "film's_bonds_changed": {"broken": {"Al–N": 4}, "made": {"Al–N": 5}}, "neighbours_Å": "N 2.32, N 2.36, N 2.47, Al 2.69, Al 3.05, Al 3.19", "guest's_Bader_charge_e": 0.32, "cell's_moment_μB": 0, "highest_filled_level": {"over_the_film's_valence_edge_eV": -0.31, "share_on_the_guest": 0.27}, "lowest_empty_level": {"over_the_film's_valence_edge_eV": 2.2, "share_on_the_guest": 0.25}, "atoms_within_3.6_Å_of_the_guest_xyz": "N 1.41 -1.53 -1.02; N -0.93 2.16 0.06; N 0.13 1.02 -2.24; Al -1.61 -1.56 -1.49; Al 1.26 -0.43 -2.58; Al 0.31 -2.94 -0.41; Al 0.22 2.66 -1.39; Al 0.13 2.62 1.50; N -0.45 -2.72 1.29; Al -2.15 -1.71 1.34; Al -2.61 1.56 0.79; Al 2.91 -1.29 0.17; Al 1.69 0.33 2.69; N -2.46 0.09 2.05; N 1.84 1.98 1.82; N 0.15 -0.51 3.31; N 2.44 -1.21 2.02; Al 0.79 -2.12 2.62; N -3.04 -1.78 -0.31; Al -1.54 1.02 -3.03; Al 2.91 2.05 0.29"}}}, "+2": {"mean_from_its_crystal_eV": {"r²SCAN": 4.21, "r²SCAN+rVV10": 3.92, "PBEsol": 3.44}, "mean_from_the_free_atom_eV": {"r²SCAN": 1.93, "r²SCAN+rVV10": 1.37, "PBEsol": 0.54, "HSE06": 1.42, "DD-PBE0": 1.42}, "r²SCAN_lowest_sites": {"cell 1": {"from_its_crystal_eV": 3.87, "charge_correction_in_that_eV": 0.54, "film's_bonds_changed": {"broken": {"Al–N": 4}, "made": {"Al–N": 5}}, "neighbours_Å": "N 2.15, N 2.22, Al 2.85, Al 3.09, Al 3.21", "guest's_Bader_charge_e": 0.85, "cell's_moment_μB": 1.0, "guest's_Hirshfeld_moment_μB": 0.49, "highest_filled_level": {"over_the_film's_valence_edge_eV": -0.24, "share_on_the_guest": 0.4}, "lowest_empty_level": {"over_the_film's_valence_edge_eV": 0.84, "share_on_the_guest": 0.44}, "atoms_within_3.6_Å_of_the_guest_xyz": "N 1.81 -0.95 0.68; N -1.59 -0.35 1.51; Al 0.04 2.72 -0.83; Al -2.49 -1.52 0.30; Al 1.71 -0.57 2.47; Al 0.62 -1.09 -2.83; N -1.71 2.37 -1.15; N -2.77 -0.64 -1.35; Al -2.16 0.90 -2.20; N -1.31 -3.00 0.22; N -0.74 0.17 -3.28; Al 2.22 -2.51 -0.35; N 1.14 -2.65 -1.90; N 0.41 -1.89 2.86; N 0.73 3.31 0.71; Al 3.50 -0.25 0.29; Al 2.40 2.43 1.05; N 1.13 2.54 -2.26; Al -2.36 1.06 2.50"}, "cell 2": {"from_its_crystal_eV": 3.7, "charge_correction_in_that_eV": 0.55, "film's_bonds_changed": {"broken": {"Al–N": 8}, "made": {"Al–N": 7}}, "neighbours_Å": "N 2.16, N 2.28, N 2.71, Al 2.74, Al 3.01", "guest's_Bader_charge_e": 0.91, "cell's_moment_μB": 1.0, "guest's_Hirshfeld_moment_μB": 0.32, "highest_filled_level": {"over_the_film's_valence_edge_eV": -0.17, "share_on_the_guest": 0.26}, "lowest_empty_level": {"over_the_film's_valence_edge_eV": 0.77, "share_on_the_guest": 0.3}, "atoms_within_3.6_Å_of_the_guest_xyz": "N 0.92 -1.53 1.23; N 1.26 -0.65 -1.79; N 2.60 0.59 0.51; Al -1.44 -2.23 -0.68; N -0.89 1.33 -2.30; Al -0.22 -0.40 -2.87; Al 2.53 0.71 -1.40; Al 1.58 1.77 1.85; N -2.61 -1.50 0.57; Al 0.63 -0.89 2.97; Al 2.77 -1.20 0.99; Al 0.09 2.87 -1.68; N -1.55 -1.69 -2.46; N -0.27 2.54 2.19; N -1.19 -0.34 3.14; N -2.80 1.58 1.12; N 1.89 2.52 -1.55; Al -3.52 0.10 0.11; Al -1.71 1.41 2.76; Al 2.05 -2.41 -1.65"}, "cell 3": {"from_its_crystal_eV": 5.07, "charge_correction_in_that_eV": 0.67, "film's_bonds_changed": {"broken": {"Al–N": 3}, "made": {"Al–N": 3}}, "neighbours_Å": "N 2.17, N 2.19, Al 2.93, Al 3.08, Al 3.17, Al 3.21", "guest's_Bader_charge_e": 0.86, "cell's_moment_μB": 1.0, "guest's_Hirshfeld_moment_μB": 0.46, "highest_filled_level": {"over_the_film's_valence_edge_eV": -0.23, "share_on_the_guest": 0.39}, "lowest_empty_level": {"over_the_film's_valence_edge_eV": 0.9, "share_on_the_guest": 0.42}, "atoms_within_3.6_Å_of_the_guest_xyz": "N -0.04 -1.40 -1.65; N -1.17 1.83 -0.24; Al -0.26 2.60 1.21; N 1.46 1.96 1.58; Al 1.35 0.39 2.57; N -0.85 -2.62 1.07; Al 0.66 -0.22 -2.96; N 2.10 -1.17 1.91; N -0.25 -0.41 3.03; Al -2.46 -1.51 1.05; Al -0.32 -3.01 -0.65; Al -0.19 2.66 -1.70; Al -1.83 -1.58 -2.04; Al 2.91 -1.23 0.26; Al 0.37 -2.07 2.42; N -0.25 1.36 -2.95; Al 2.55 2.10 0.05; Al -2.93 1.59 0.47; N 3.36 0.38 -0.37; N -2.92 0.16 1.81; Al -1.68 0.72 3.06"}}}, "+3": {"mean_from_its_crystal_eV": {"r²SCAN": 5.6, "r²SCAN+rVV10": 5.28, "PBEsol": 4.55}, "mean_from_the_free_atom_eV": {"r²SCAN": 3.32, "r²SCAN+rVV10": 2.74, "PBEsol": 1.65, "HSE06": 2.62, "DD-PBE0": 2.61}, "r²SCAN_lowest_sites": {"cell 1": {"from_its_crystal_eV": 5.38, "charge_correction_in_that_eV": 1.26, "film's_bonds_changed": {"broken": {"Al–N": 4}, "made": {"Al–N": 7}}, "neighbours_Å": "N 2.14, N 2.17, Al 3.08, Al 3.15, Al 3.16", "guest's_Bader_charge_e": 1.4, "cell's_moment_μB": 0, "lowest_empty_level": {"over_the_film's_valence_edge_eV": 0.04, "share_on_the_guest": 0.45}, "atoms_within_3.6_Å_of_the_guest_xyz": "N 1.83 -0.89 0.65; N -1.50 -0.33 1.53; Al -2.42 -1.52 0.33; N -2.63 -0.63 -1.32; Al 0.11 2.94 -0.91; N -1.61 2.38 -1.13; Al 1.80 -0.57 2.47; Al -2.07 0.92 -2.20; Al 0.72 -1.08 -2.88; N -1.18 -2.95 0.23; N -0.64 0.18 -3.24; N 0.80 3.18 0.72; Al 2.29 -2.50 -0.35; N 1.20 -2.63 -1.88; N 0.51 -1.89 2.86; Al -2.29 1.07 2.52"}, "cell 2": {"from_its_crystal_eV": 4.91, "charge_correction_in_that_eV": 1.32, "film's_bonds_changed": {"broken": {"Al–N": 8}, "made": {"Al–N": 7}}, "neighbours_Å": "N 2.14, N 2.23, N 2.43, Al 2.94, Al 2.99", "guest's_Bader_charge_e": 1.42, "cell's_moment_μB": 0, "lowest_empty_level": {"over_the_film's_valence_edge_eV": 0.57, "share_on_the_guest": 0.3}, "atoms_within_3.6_Å_of_the_guest_xyz": "N 0.68 -1.67 1.15; N 1.07 -0.78 -1.80; N 2.34 0.45 0.46; N -1.06 1.21 -2.33; Al 2.40 0.61 -1.49; Al 1.42 1.70 1.92; Al -0.40 -0.51 -2.89; Al -1.51 -2.48 -0.72; Al 2.58 -1.37 0.96; N -2.61 -1.58 0.47; Al 0.44 -1.02 2.94; N -0.43 2.39 2.15; Al -0.10 2.75 -1.74; N 1.70 2.39 -1.57; N -1.36 -0.47 3.13; N -2.96 1.45 1.09; N -1.69 -1.80 -2.44; Al -1.88 1.27 2.74; Al 1.87 -2.54 -1.68"}, "cell 3": {"from_its_crystal_eV": 6.52, "charge_correction_in_that_eV": 1.53, "film's_bonds_changed": {"broken": {"Al–N": 3}, "made": {"Al–N": 3}}, "neighbours_Å": "N 2.14, N 2.17, N 2.70, Al 2.89, Al 3.14", "guest's_Bader_charge_e": 1.39, "cell's_moment_μB": 0, "lowest_empty_level": {"over_the_film's_valence_edge_eV": 0.13, "share_on_the_guest": 0.42}, "atoms_within_3.6_Å_of_the_guest_xyz": "N -0.13 -1.28 -1.71; N -1.22 1.78 -0.26; N -0.92 -2.36 0.94; N 1.38 2.02 1.51; Al 1.31 0.47 2.53; Al -0.35 2.66 1.16; N -0.32 -0.30 2.92; N 2.04 -1.10 1.88; Al -0.42 -2.92 -0.76; Al 0.31 -1.96 2.36; Al 0.56 -0.14 -3.06; Al 2.90 -1.18 0.25; Al -2.65 -1.46 0.99; Al -1.93 -1.48 -2.11; Al -0.27 2.72 -1.74; N 3.21 0.46 -0.42; Al 2.48 2.22 0.00; N -0.33 1.44 -3.00; Al -3.02 1.66 0.41; N -3.00 0.23 1.75; Al -1.77 0.80 2.99"}}}}, "charges_with_no_value": {"+4": "In r²SCAN a hole lies in the film, or in a new bond between its anions, in most or all of the cells."}, "doubts": ["Some of these results are doubtful; see the notes after them."], "notes_on_the_results": {"doubts": ["At charge −1 in cell 2, the film ends 0.13 eV lower in r²SCAN once the guest is taken out again, and that gain isn't counted.", "At charge 0 in cell 2, in PBEsol, an electron lies in the film, away from the guest.", "At charge 0 in cell 2, in r²SCAN, r²SCAN+rVV10, HSE06 and DD-PBE0, much of the spin lies in the film, away from the guest.", "At charge 0 in cell 2, the film ends 0.13 eV lower in r²SCAN once the guest is taken out again, and that gain isn't counted.", "At charge +1 in cell 2, the film ends 0.13 eV lower in r²SCAN once the guest is taken out again, and that gain isn't counted.", "At charge +2 in cell 2, the film ends 0.13 eV lower in r²SCAN once the guest is taken out again, and that gain isn't counted.", "At charge +3 in cell 2, the film ends 0.13 eV lower in r²SCAN once the guest is taken out again, and that gain isn't counted."]}, "run_times": ["the guest's starting places, by geometry alone, 3 runs: 7 to 11 s each on 4 vCPUs (AMD EPYC 9755).", "relaxations with a learned potential, and not DFT, 36 runs (109 atoms): 3 to 14 s each on one shared H100.", "relaxations at each charge, in r²SCAN at the searches' cutoff, in our DFT code, 3 runs (109 atoms): 89 to 123 s each on one H100.", "single points in r²SCAN, then r²SCAN+rVV10, then PBEsol, with the search for lower states, in our DFT code, 18 runs (108 to 109 atoms): 38 to 348 s each on 8 vCPUs (AMD EPYC, AMD EPYC 9755).", "single points in HSE06, then DD-PBE0, with the search for lower states, in our DFT code, 3 runs (108 atoms): 12 to 17 s each on one H200.", "single points in HSE06, then DD-PBE0, with the search for lower states, in our DFT code, 15 runs (109 atoms): 14 to 38 s each on one H100.", "relaxations of the film with the guest taken out, in r²SCAN at the searches' cutoff, in our DFT code, 3 runs (108 atoms): 439 to 967 s each on 4 vCPUs (AMD EPYC 9755).", "single points in r²SCAN, with the search for lower states, in our DFT code, 3 runs (108 atoms): 172 to 211 s each on 8 vCPUs (AMD EPYC 9755).", "the free atom in r²SCAN, in our DFT code (1 atoms): 50 s on 8 vCPUs (AMD EPYC).", "the free atom in r²SCAN+rVV10, in our DFT code (1 atoms): 84 s on 8 vCPUs (AMD EPYC).", "the free atom in PBEsol, in our DFT code (1 atoms): 26 s on 8 vCPUs (AMD EPYC).", "the free atom in HSE06, in our DFT code (1 atoms): 40 s on 8 vCPUs (AMD EPYC).", "the free atom in DD-PBE0, in our DFT code (1 atoms): 44 s on 8 vCPUs (AMD EPYC 9755).", "the guest's own crystal, relaxed in r²SCAN, in our DFT code (2 atoms): 26 s on 8 vCPUs (AMD EPYC).", "the guest's own crystal, relaxed in r²SCAN+rVV10, in our DFT code (2 atoms): 35 s on 8 vCPUs (AMD EPYC).", "the guest's own crystal, relaxed in PBEsol, in our DFT code (2 atoms): 16 s on 8 vCPUs (AMD EPYC)."]}